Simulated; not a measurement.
{"formula": "AgCdRhCl6", "space_group": "P-31c", "property": "electric field gradients and quadrupole couplings", "method": {"name": "r²SCAN", "program": "dft", "known_error": "In our tests on 74 crystals, 83 quadrupole couplings of various elements lay typically 10% from the measured ones, and within 25% four times in five, though small ones can be far off."}, "notes": ["The gradients are for atoms at rest. Vzz is the tensor's principal value of largest size. A coupling is the size of eQVzz/h, for the isotope's tabulated quadrupole moment Q (Stone, IAEA, INDC(NDS)-0833, 2021).", "The remaining notes are on the crystal's structure and ground state.", "r²SCAN puts Cu's and Ag's filled d levels too high, so such a compound's gap is typically 1 to 2 eV too narrow, and can close."], "caution": "Some of these results are doubtful; see the notes after them.", "values": {"sites": {"Ag": {"Vzz_1e21_V_per_m2": -1.58, "asymmetry": 0.0}, "Cd": {"Vzz_1e21_V_per_m2": 3.18, "asymmetry": 0.0}, "Rh": {"Vzz_1e21_V_per_m2": -0.105, "asymmetry": 0.0}, "Cl": {"Vzz_1e21_V_per_m2": 17.0, "asymmetry": 0.9, "Vzz_axis": "towards a neighbouring Rh", "isotope": "35Cl", "quadrupole_coupling_size_MHz": 33.6, "highest_NQR_line_MHz": 18.9}}}, "structure": {"cell": {"a": 6.427, "c": 11.629}, "sites": [["Ag", "2b", 0, 0, 0], ["Cd", "2c", "1/3", "2/3", 0.25], ["Rh", "2d", "2/3", "1/3", 0.25], ["Cl", "12i", 0.0326, 0.3704, 0.6321]], "relaxed_in": "r²SCAN", "starting_structure": "a calculated one from the Alexandria database"}, "ground_state": {"method": "r²SCAN", "program": "dft", "energy_above_hull_meV_per_atom": 13, "magnetic_order": "none"}, "notes_on_the_results": {"notes": ["By Löwdin's projections, Cl's p orbital along the axis of Vzz holds 1.63 electrons, and the two across it 1.92 each on average. These counts move charge from anions to cations, so they compare only between sites with like neighbours, and to about 0.03 electron. In our tests such counts followed large changes of a gradient, but not always those of about 10%.", "Where the asymmetry is near 1, Vzz's sign and axis say little."]}, "run_times": {"this_property": ["r²SCAN single point with electric field gradients (18 atoms, 144 k-points): 40 s on 4 vCPUs (Intel Xeon).", "r²SCAN single point (18 atoms, 144 k-points): 30 s on 4 vCPUs (Intel Xeon).", "Together these used 4.7 vCPU-minutes."]}}